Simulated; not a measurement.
{"material": "amorphous SiO₂/largely crystalline HfO₂ with an oxide layer of 75% Na and 25% Dy", "family": "dipole layers between amorphous silica and largely crystalline hafnia", "design": {"dopant": "Na", "codopant": "Dy", "share": 25}, "added_cations_1e14_per_cm2": {"Dy": 1.81, "Na": 5.44}, "method": "Learned potentials made this structure. NEP89 quenched the two films, and PET-MAD relaxed them, and then, with every mass set to 25 u, melted the middle of the stack at 5000 K, held it at 3200 K for 4.5 ps, cooled it to 1400 K in 9 ps and then to 100 K, and relaxed it. r²SCAN in our DFT code at 500 eV (PAW, Γ point, dipole correction) then relaxed it for up to 12 steps, towards 0.12 eV/Å. Atoms tagged 0 stayed where the potentials put them, and those tagged 2 moved as one body. The undoped stacks' and crystalline oxides' values were calculated beforehand in our DFT code, with the same PAW files. A threshold shift is the vacuum step of a blank, which is the same stack with a layer of HfO₂, less this stack's. The learned potential is poor for open 4f shells, so it melted Y in place of Dy, and only the DFT relaxation tells the two apart. There Dy is trivalent, with its 4f electrons held in the core, so their levels are left out of the gap.", "check_against_measurements": "This method missed its check: for six elements, differences between mean shifts were 0.32 V off, where 0.25 was allowed and predicting no change gives 0.44. That supports a large change's direction, and not its size. The other quantities are unchecked. Measured with Dy alone, in other stacks: about −0.25 V from a 1 nm cap, of which an unknown share reached the interface (Van Elshocht et al., Journal of Vacuum Science and Technology B 27, 209, 2009). No measured shift was compared for Na.", "limits": "There is no silicon channel, gate metal or fixed charge, and the layer was put at the interface by hand. The potentials have no explicit long-range electrostatics. PET-MAD's energies favour large dipoles more than r²SCAN's do, so it probably exaggerates differences between layers. The slab's free faces can set its gap. The melt's height is fixed by an assumed volume for each oxide, which the added thickness mostly repeats.", "note": "This is one small glass. Its step scatters from glass to glass by 0.6 to 1.2 V, depending on the layer, so only the mean of many is a prediction. A state's shares are as our DFT code divides it among the atoms, and another division would give other shares.", "caution": "Some of these results are doubtful; see the notes after them.", "zero_of_the_shifts": "The blank only adds HfO₂ to HfO₂, which should shift nothing, yet its vacuum step lies 0.26 ± 0.05 V from that of the stack with no layer, for an unknown cause. So the zero of these shifts is unsure by about that much, and those from the blank were mostly more negative than the measured ones.", "threshold_shift_of_all_cells_V": {"mean": -1.34, "standard_error": 0.082, "cells": 127, "mean_from_the_stack_with_no_layer": -1.087}, "r2SCAN": {"vacuum_step_hafnia_less_silica_eV": 0.314, "slab_gap_eV": 3.22, "highest_filled_state_shares": {"O": 0.94, "Si": 0.04, "Hf": 0.01, "Na": 0.01, "Dy": 0.0}, "lowest_empty_state_shares": {"O": 0.59, "Si": 0.4, "Hf": 0.0, "Na": 0.01, "Dy": 0.0}, "threshold_shift_V": -1.28, "largest_force_left_eV_per_angstrom": 0.1, "dopants": {"Dy": {"effective_coordination_number": 4.12, "oxygen_bond_angstrom": 2.209, "share_of_its_oxygens_on_Si": 0.6, "share_of_its_oxygens_on_Hf": 0.5}, "Na": {"effective_coordination_number": 3.74, "oxygen_bond_angstrom": 2.378, "share_of_its_oxygens_on_Si": 0.7, "share_of_its_oxygens_on_Hf": 0.33}}, "Si_O_Si_bridges": 41, "oxygens_on_one_Si": 14, "O_O_bonds": 0}, "HSE06_on_that_structure": {"vacuum_step_hafnia_less_silica_eV": 0.202, "slab_gap_eV": 4.205}, "structure_from_the_learned_potentials": {"cell_angstrom": [10.5, 10.5, 28.0], "elements": "O Si Si Si O O O Si O O O O O O O Si O O Si Si O O Si O O Si O O Si O Si O Si O Si O O O Si O O O O O Si Si O O O Si O O O O Si O O Si O O O O O Si O Si O Si Si Si O O O O Hf O O O Hf Hf O Hf O Hf Hf O O Hf O O O O Hf O O O O Hf Hf O O O Hf O O Hf O O O O Hf O Hf Hf O O Hf Hf Hf O O O O O O O O O Hf O O Hf Hf Hf Hf O O O O Hf O O O O O O Na Dy Na O O O Na Na Na O Na Dy", "tags": "00010101100101010011101101110001011110000001000010010101011110101100010112121211111222221212111212222222112122211212121121221211112122121122211111111111111111", "positions_angstrom": [[7.743, 0.365, 5.419], [9.655, 6.299, 8.038], [7.18, 1.645, 6.294], [9.262, 6.692, 11.236], [1.966, 5.513, 5.621], [2.894, 3.938, 9.595], [10.245, 7.582, 7.253], [1.049, 8.9, 11.713], [0.859, 9.854, 13.006], [6.762, 8.245, 5.225], [7.498, 1.3, 7.872], [2.486, 1.023, 10.766], [8.402, 5.485, 7.387], [4.957, 10.303, 11.169], [0.429, 5.288, 7.959], [7.562, 9.761, 14.103], [3.124, 0.401, 6.645], [3.268, 7.054, 7.383], [2.109, 4.1, 17.809], [3.374, 5.18, 10.532], [7.912, 7.552, 11.598], [9.973, 4.476, 5.668], [6.716, 7.285, 12.708], [5.26, 7.884, 12.181], [5.882, 6.712, 7.212], [2.407, 5.301, 12.756], [9.186, 5.238, 11.88], [7.292, 10.386, 9.999], [1.796, 0.036, 7.515], [5.55, 1.588, 6.095], [4.544, 6.226, 7.97], [0.077, 7.606, 11.747], [3.195, 3.532, 8.062], [9.421, 6.697, 9.572], [10.193, 0.494, 13.546], [9.185, 9.877, 14.179], [9.533, 1.609, 12.63], [1.057, 1.199, 8.41], [6.973, 10.341, 8.421], [4.412, 6.795, 5.085], [4.245, 4.676, 7.588], [9.366, 8.758, 5.233], [4.045, 2.17, 8.171], [3.851, 4.61, 11.986], [7.913, 9.271, 5.814], [8.308, 4.665, 5.99], [7.144, 5.593, 5.186], [2.264, 9.379, 8.561], [0.675, 1.155, 14.664], [2.872, 6.86, 5.806], [5.365, 10.351, 8.063], [4.311, 6.206, 9.608], [7.734, 9.245, 7.462], [2.68, 8.674, 11.509], [6.051, 6.814, 5.6], [0.486, 9.789, 10.43], [7.751, 3.126, 5.964], [6.452, 0.46, 11.36], [7.134, 8.16, 14.097], [4.0, 9.819, 13.538], [6.64, 5.738, 13.078], [1.903, 3.441, 7.05], [2.606, 6.506, 13.722], [0.908, 4.65, 6.527], [2.018, 5.84, 11.143], [4.212, 9.154, 12.111], [0.64, 10.018, 6.544], [0.274, 8.526, 6.053], [4.538, 0.976, 7.213], [1.672, 0.213, 9.76], [1.712, 7.989, 5.415], [6.518, 2.057, 11.519], [1.118, 9.444, 17.304], [2.2, 5.838, 21.094], [9.837, 2.238, 18.656], [10.173, 2.342, 20.887], [8.345, 5.874, 16.92], [2.201, 9.338, 21.096], [4.964, 2.245, 18.772], [4.836, 5.964, 18.754], [3.625, 7.765, 18.85], [9.818, 5.807, 18.621], [2.978, 5.478, 18.077], [3.666, 9.337, 22.494], [6.331, 0.594, 21.392], [7.446, 2.345, 21.095], [4.918, 5.843, 20.91], [6.331, 7.592, 21.392], [8.799, 0.493, 18.874], [4.961, 0.591, 22.867], [0.471, 6.295, 17.087], [7.776, 4.094, 22.911], [10.004, 9.292, 18.706], [6.798, 3.505, 14.822], [0.929, 4.157, 19.004], [7.443, 9.343, 21.097], [6.108, 2.19, 17.177], [3.666, 2.336, 22.494], [8.923, 2.342, 22.475], [10.215, 7.592, 22.842], [7.775, 0.595, 22.91], [10.172, 5.841, 20.887], [3.665, 5.837, 22.492], [4.918, 9.342, 20.911], [0.81, 7.648, 19.286], [2.08, 0.836, 17.62], [2.518, 7.586, 22.91], [3.127, 0.748, 15.987], [2.518, 4.087, 22.91], [4.962, 7.588, 22.867], [1.086, 0.587, 21.375], [1.904, 4.173, 16.207], [2.038, 7.449, 17.572], [1.086, 4.087, 21.372], [3.674, 0.452, 18.794], [2.518, 0.587, 22.915], [7.835, 3.807, 16.415], [8.923, 5.841, 22.474], [0.724, 3.168, 14.985], [5.678, 4.123, 19.203], [10.216, 4.089, 22.843], [6.16, 7.561, 19.289], [10.214, 0.592, 22.842], [4.962, 4.091, 22.868], [0.687, 2.224, 17.158], [4.919, 2.344, 20.911], [6.173, 0.567, 19.242], [6.044, 9.252, 17.298], [4.844, 9.337, 18.856], [5.74, 6.285, 17.062], [2.201, 2.336, 21.096], [7.333, 7.569, 17.521], [1.086, 7.588, 21.372], [8.922, 9.341, 22.475], [7.386, 0.436, 17.291], [7.445, 5.842, 21.095], [8.656, 2.029, 16.884], [8.781, 7.514, 18.977], [7.776, 7.592, 22.909], [6.331, 4.093, 21.393], [10.171, 9.342, 20.887], [3.096, 2.836, 18.161], [0.791, 0.615, 19.285], [6.964, 0.178, 15.265], [3.044, 8.024, 16.04], [8.624, 9.178, 17.104], [9.871, 6.368, 15.086], [7.76, 3.823, 12.924], [4.501, 6.587, 14.974], [9.427, 3.996, 15.04], [1.554, 4.051, 13.378], [7.136, 10.254, 12.623], [4.102, 2.303, 11.298], [1.716, 7.334, 9.306], [5.143, 1.543, 15.075], [8.834, 4.0, 18.58], [9.315, 1.223, 10.421], [2.362, 9.641, 14.849]]}, "structure_after_r2SCAN": {"cell_angstrom": [10.5, 10.5, 28.0], "elements": "O Si Si Si O O O Si O O O O O O O Si O O Si Si O O Si O O Si O O Si O Si O Si O Si O O O Si O O O O O Si Si O O O Si O O O O Si O O Si O O O O O Si O Si O Si Si Si O O O O Hf O O O Hf Hf O Hf O Hf Hf O O Hf O O O O Hf O O O O Hf Hf O O O Hf O O Hf O O O O Hf O Hf Hf O O Hf Hf Hf O O O O O O O O O Hf O O Hf Hf Hf Hf O O O O Hf O O O O O O Na Dy Na O O O Na Na Na O Na Dy", "tags": "00010101100101010011101101110001011110000001000010010101011110101100010112121211111222221212111212222222112122211212121121221211112122121122211111111111111111", "positions_angstrom": [[7.743, 0.365, 5.419], [9.655, 6.299, 8.038], [7.18, 1.645, 6.294], [9.201, 6.713, 11.214], [1.966, 5.513, 5.621], [2.893, 3.924, 9.59], [10.245, 7.582, 7.253], [0.998, 8.894, 11.662], [0.81, 9.845, 12.946], [6.762, 8.245, 5.225], [7.498, 1.3, 7.872], [2.452, 1.017, 10.778], [8.402, 5.485, 7.387], [4.909, 10.25, 11.021], [0.429, 5.288, 7.959], [7.474, 9.757, 14.023], [3.124, 0.401, 6.645], [3.268, 7.054, 7.383], [2.079, 4.187, 17.603], [3.324, 5.184, 10.525], [7.846, 7.568, 11.55], [9.973, 4.476, 5.668], [6.638, 7.289, 12.652], [5.178, 7.859, 12.102], [5.882, 6.712, 7.212], [2.24, 5.26, 12.691], [9.165, 5.269, 11.866], [7.296, 10.377, 9.984], [1.796, 0.036, 7.515], [5.55, 1.588, 6.095], [4.544, 6.226, 7.97], [0.015, 7.62, 11.698], [3.195, 3.532, 8.062], [9.374, 6.705, 9.551], [10.113, 0.448, 13.486], [9.101, 9.806, 14.051], [9.468, 1.573, 12.575], [1.057, 1.199, 8.41], [6.973, 10.341, 8.421], [4.412, 6.795, 5.085], [4.245, 4.676, 7.588], [9.366, 8.758, 5.233], [4.045, 2.17, 8.171], [3.756, 4.645, 11.999], [7.913, 9.271, 5.814], [8.308, 4.665, 5.99], [7.144, 5.593, 5.186], [2.264, 9.379, 8.561], [0.564, 1.097, 14.628], [2.872, 6.86, 5.806], [5.365, 10.351, 8.063], [4.284, 6.201, 9.604], [7.734, 9.245, 7.462], [2.618, 8.648, 11.414], [6.051, 6.814, 5.6], [0.436, 9.796, 10.383], [7.751, 3.126, 5.964], [6.374, 0.446, 11.295], [7.018, 8.163, 14.047], [3.934, 9.854, 13.399], [6.572, 5.737, 12.977], [1.903, 3.441, 7.05], [2.332, 6.473, 13.665], [0.908, 4.65, 6.527], [1.922, 5.81, 11.059], [4.155, 9.147, 12.002], [0.64, 10.018, 6.544], [0.274, 8.526, 6.053], [4.538, 0.976, 7.213], [1.648, 0.214, 9.762], [1.712, 7.989, 5.415], [6.419, 2.037, 11.456], [1.129, 9.524, 17.124], [2.175, 5.916, 20.908], [9.804, 2.304, 18.505], [10.148, 2.421, 20.702], [8.34, 5.922, 16.758], [2.176, 9.417, 20.911], [4.925, 2.331, 18.605], [4.815, 6.036, 18.569], [3.601, 7.832, 18.681], [9.794, 5.881, 18.449], [2.972, 5.547, 17.846], [3.642, 9.415, 22.308], [6.306, 0.672, 21.207], [7.421, 2.424, 20.909], [4.894, 5.922, 20.724], [6.306, 7.67, 21.207], [8.773, 0.557, 18.731], [4.937, 0.669, 22.681], [0.463, 6.362, 16.929], [7.752, 4.172, 22.725], [9.992, 9.364, 18.518], [6.685, 3.587, 14.747], [0.917, 4.242, 18.809], [7.419, 9.422, 20.912], [6.11, 2.304, 17.041], [3.642, 2.415, 22.309], [8.898, 2.421, 22.289], [10.191, 7.671, 22.656], [7.75, 0.673, 22.724], [10.147, 5.92, 20.702], [3.641, 5.916, 22.306], [4.893, 9.421, 20.725], [0.784, 7.73, 19.1], [2.064, 0.934, 17.456], [2.494, 7.665, 22.725], [3.096, 0.87, 15.808], [2.494, 4.166, 22.724], [4.937, 7.667, 22.682], [1.062, 0.666, 21.19], [1.801, 4.229, 16.01], [2.029, 7.521, 17.404], [1.062, 4.166, 21.187], [3.659, 0.528, 18.602], [2.493, 0.665, 22.73], [7.738, 3.868, 16.336], [8.898, 5.92, 22.289], [0.597, 3.128, 14.894], [5.653, 4.202, 19.023], [10.192, 4.167, 22.657], [6.141, 7.63, 19.094], [10.189, 0.67, 22.657], [4.937, 4.169, 22.683], [0.643, 2.295, 16.987], [4.894, 2.422, 20.726], [6.145, 0.645, 19.052], [6.021, 9.316, 17.127], [4.819, 9.401, 18.68], [5.729, 6.33, 16.882], [2.176, 2.414, 20.911], [7.319, 7.633, 17.327], [1.061, 7.667, 21.187], [8.898, 9.42, 22.289], [7.362, 0.505, 17.169], [7.421, 5.921, 20.91], [8.625, 2.098, 16.739], [8.756, 7.595, 18.783], [7.752, 7.67, 22.724], [6.306, 4.171, 21.208], [10.147, 9.42, 20.702], [3.066, 2.919, 17.959], [0.768, 0.698, 19.097], [6.922, 0.255, 15.134], [3.057, 8.079, 15.878], [8.61, 9.268, 16.931], [10.006, 6.288, 14.899], [7.746, 3.854, 12.932], [4.36, 6.514, 14.844], [9.313, 3.996, 14.856], [1.429, 3.958, 13.238], [7.032, 10.212, 12.543], [4.033, 2.31, 11.395], [1.736, 7.354, 9.328], [5.136, 1.697, 14.974], [8.804, 4.063, 18.443], [9.27, 1.234, 10.403], [2.328, 9.716, 14.761]]}, "notes_on_the_results": {"known_limit": "Where our DFT code holds a lanthanide's 4f shell in the core, it uses pslibrary's PAW files with an added f projector. That projector was set by agreement with VASP, so a repeat in VASP isn't wholly independent. "}, "run_times": ["melt and quench of 2 cells with the learned potential PET-MAD, 64 runs (158 atoms): 2,603 to 5,170 s each on 4 vCPUs (AMD EPYC, Intel Xeon).", "r²SCAN relaxation in our DFT code, 127 runs (158 atoms): 119 to 779 s each on 16 vCPUs (AMD EPYC, Intel Xeon).", "HSE06 single point in our DFT code, 4 runs (158 atoms): 431 to 1,361 s each on 16 vCPUs (AMD EPYC, Intel Xeon)."]}